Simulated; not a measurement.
{"formula": "Y3AgAl2", "space_group": "P4/mmm", "property": "magnetic ground state among collinear orders", "method": {"name": "r²SCAN", "program": "dft", "known_error": "On metals with no moment on V to Ni or in an f shell in our tests, it told rightly whether a magnet has a net moment or is an antiferromagnet in 4 of 7, gave moments to 7 of 18 that have no magnetic order, and made weak magnets' moments several times too large. Its competing phases and elements may have used any of our builds. Put on one zero, their energies agreed within 0.13 meV per atom in nine of ten, but about one magnetic run in fifty ended in another state."}, "values": {"magnetic_order": "none", "kind_of_order_is_decided_in_this_method": true, "net_moment_μB_per_formula_unit": 0.0}, "structure": {"cell": {"a": 3.527, "c": 11.401}, "sites": [["Y", "1a", 0, 0, 0], ["Y", "2g", 0, 0, 0.3337], ["Ag", "1d", 0.5, 0.5, 0.5], ["Al", "2h", 0.5, 0.5, 0.1694]], "relaxed_in": "r²SCAN", "starting_structure": "a calculated one from the Alexandria database"}, "ground_state": {"method": "r²SCAN", "program": "dft", "energy_above_hull_meV_per_atom": 27}, "notes_on_the_results": {"notes": ["No lower state came from starting with parallel or opposed spins."]}}